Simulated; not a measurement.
{"formula": "Na2Pu2TiSe6", "space_group": "C2/m", "property": "plasma frequency and Fermi velocity", "method": {"name": "r²SCAN+rVV10", "program": "The DFT code and BoltzTraP2 26.3.1", "known_error": "In our tests on 28 metals, its plasma frequencies missed the measured ones by 13% in the median and were mostly too high, most of all in the magnets Fe and FeSn, at 1.7 and 2.6 times the measured."}, "notes": ["BoltzTraP2 interpolated the bands from 595 irreducible k-points. The sums over the Fermi surface are at 300 K, without spin–orbit coupling. The plasma frequency is Drude's, unscreened. All electrons are taken to have one mean free path λ, which isn't calculated. Correlations that make electrons heavier are left out.", "In reality an actinide's 5f bands are much changed by spin–orbit coupling and by correlation, which are left out, so these figures are only a rough guide wherever those bands reach the Fermi level.", "These are the figures of the magnetic order that is given, and can change much with that order.", "The remaining notes are on the crystal's structure and ground state.", "A partly filled 5f shell has several states in r²SCAN, and a calculation can end in one that is up to 0.1 eV per atom above the lowest, with another gap and another ranking of the magnetic orders.", "r²SCAN puts the filled 5f levels of plutonium too high and the empty ones too low, which can close a gap, and then makes its magnetic order unreliable.", "r²SCAN+rVV10 can give a metal moments that are too large, or that the real one lacks, and can choose the wrong order."], "caution": "Some of these results are doubtful; see the notes after them.", "structure": {"cell": {"a": 7.099, "b": 11.981, "c": 7.198, "beta": 109.48}, "sites": [["Na", "4g", 0, 0.1729, 0], ["Pu", "4h", 0, 0.3332, 0.5], ["Ti", "2c", 0, 0, 0.5], ["Se", "4i", 0.2231, 0, 0.2778], ["Se", "8j", 0.2311, 0.1521, 0.7268]], "relaxed_in": "r²SCAN+rVV10", "starting_structure": "a calculated one from the Alexandria database"}, "values": {"plasma_frequency_eV": 0.29, "rms_fermi_velocity_1e5_m_per_s": 1.74, "resistivity_times_mean_free_path_1e-16_ohm_m2": null, "lowest_plasma_frequency_eV": 0.1, "highest_plasma_frequency_eV": 0.39, "resistivity_times_mean_free_path_along_best_axis_1e-16_ohm_m2": 738, "resistivity_times_mean_free_path_along_worst_axis_1e-16_ohm_m2": null, "spin_polarisation_of_current_percent": 100}, "ground_state": {"method": "r²SCAN+rVV10", "program": "dft", "energy_above_hull_meV_per_atom": 62, "magnetic_order": "ferromagnetic", "kind_of_order_is_decided_in_this_method": false}, "notes_on_the_results": {"notes": ["The plasma frequency is 0.39 eV at 2° from a, 0.30 along b and 0.10 at 2° from the normal to the ab plane, with a root mean square of 0.29.", "The resistivity times λ is 738 × 10⁻¹⁶ Ω m² at 3° from a, 906 along b and 5100 at 3° from the normal to the ab plane, with a harmonic mean of 1100. A product of over 999 isn't given as a value, since it is only rough, and the k-mesh's noise can make it far too low.", "The mean plasma frequency is 0.29 eV for the majority spin and 0.00 eV for the minority spin, which add in squares. In these sums the two spins have 0.03 and 0.00 states per eV and atom. With one relaxation time, the current's spin polarisation is 100%, in favour of the majority spin.", "A plasma frequency under 0.2 eV may be mostly the k-mesh's noise.", "In this method it has few carriers, whose number rests on a slight overlap of the bands, so these figures are only rough.", "The remaining notes are on the crystal's structure and ground state.", "The ground state's moments on plutonium are the spins alone, without the orbital moments that spin–orbit coupling brings. The real moments on plutonium, and their order, may be quite different, or they may vanish.", "The magnetic order is undecided, since the lowest states are too close to rank with confidence.", "The ground state's bands, in r²SCAN+rVV10, touch or overlap only slightly, and that functional can close a real gap.", "Spin–orbit coupling takes the ground state's density of states at the Fermi level from 0.04 to 0.10 per eV per atom."]}, "run_times": {"this_property": ["r²SCAN+rVV10 single point with band energies, 5 runs (11 atoms, 8×8×8 k-mesh, spin-polarised): from 3.9 min (bands at 214 k-points) to 9.1 min (bands at 595 k-points) on 16 vCPUs (Intel Xeon), summing to 30 min.", "BoltzTraP2, band interpolation and Boltzmann transport, 3 runs (11 atoms, 9 bands): from 3 s (595 irreducible k-points) to 5 s (214 irreducible k-points) on 4 vCPUs (AMD EPYC), summing to 12 s.", "Together these used 7.9 vCPU-hours."]}}